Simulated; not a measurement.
{"formula": "YPtSi3", "space_group": "P2/m", "property": "optical response and colour of a metal", "method": {"name": "r²SCAN", "program": "dft", "known_error": "In our tests on 21 metals, its reflectance near 633 nm missed the measured one by 4 percentage points in the median, but by 19 to 28 in copper, TiN and AuAl₂, and in an earlier test by 38 in VN."}, "notes": ["The spectrum is that of independent particles, without local fields or spin–orbit coupling. The free electrons' damping isn't calculated, but taken as 0.1 eV. The transitions between bands are smeared by 0.1 eV, and their lifetimes, which would smooth peaks and dips, are left out.", "A reflectance is a flat surface's at normal incidence, and the colour is that of its mirror reflection in daylight. They and ε are means over polarisations. The film is free-standing and has that mean ε, and the sunlight is AM1.5G. The sphere is far smaller than the wavelength, and a value for a range is a mean over photon energy.", "The lowest plasmon is taken as the first energy at which ε₁ rises through zero with an ε₂ under 2, or under 5 if that zero is sharp. The strongest peak of energy loss can lie far higher. Over 8 eV ε₁ often grazes zero, so the plasmon can be many eV wide, and another zero could have counted. Its energy hasn't been tested against measurement."], "values": {"unscreened_plasma_energy_of_free_electrons_eV": 3.93, "least_unscreened_plasma_energy_over_polarisations_eV": 2.41, "polarisation_of_plasmon_and_onset": "in the direction in which the crystal conducts best", "lowest_plasmon_eV": 17.79, "interband_onset_eV": null, "reflectance_percent": {"450 nm": 46, "550 nm": 46, "633 nm": 47, "650 nm": 47}, "permittivity_at_633_nm": {"ε1": 5.6, "ε2": 16}, "interband_ε2": {"0.5 eV": 37, "0.75 eV": 36, "1 eV": 31, "1.25 eV": 20, "1.5 eV": 16, "2 eV": 16, "3 eV": 16, "5 eV": 10}, "colour_CIELAB": {"L*": 74, "a*": 2, "b*": 0, "C*": 2}, "sunlight_absorbed_by_an_opaque_piece_percent": 47, "daylight_through_a_10_nm_film_percent": 29, "width_of_hyperbolic_range_eV": 0.0, "absorption_of_a_small_sphere_in_water_um2_per_um3": {"400 to 700 nm": 13, "700 to 1350 nm": 6.0}, "mean_interband_ε2_from_800_to_2500_nm": 28}, "structure": {"cell": {"a": 4.132, "b": 4.046, "c": 10.921, "beta": 100.84}, "sites": [["Y", "2m", 0.1693, 0, 0.3403], ["Pt", "2n", 0.3637, 0.5, 0.7773], ["Si", "2m", 0.472, 0, 0.1052], ["Si", "2n", 0.0685, 0.5, 0.1088], ["Si", "2n", 0.2788, 0.5, 0.5569]], "relaxed_in": "r²SCAN", "starting_structure": "a calculated one from the Alexandria database"}, "ground_state": {"method": "r²SCAN", "program": "dft", "energy_above_hull_meV_per_atom": 21, "magnetic_order": "none"}, "notes_on_the_results": {"notes": ["The free electrons' plasma energy is 3.93 eV (4.7 along b, 4.3 nearly perpendicular to the bc plane and 2.4 at 3° from c). The plasmon is given for light polarised in the direction in which the crystal conducts best. That polarisation's ε₁ first rises through zero at 1.73 eV, but with an ε₂ of 15 that is too damped to count as a plasmon. The lowest zero that is sharp, or has little loss, is the plasmon at 17.79 eV.", "For light polarised in the direction in which the crystal conducts best, the ε₂ of the transitions between bands is already over 1 at 0.3 eV, the lowest energy that is looked at, so no onset is given. A clear window, in which it stays under 1 just above the plasmon, is looked for only where the plasmon lies under 5 eV.", "At 633 nm, depending on the polarisation, the reflectance runs from 45 to 49%, a contrast of 4 points.", "The absorption of a small sphere of it in water has no strong, clear peak between 0.5 and 5 eV, but rises to 53 μm² per μm³ by 5 eV. The sphere's plasmon needs ε₁ near −3.5 and a small ε₂.", "From 0.43 eV to 1.85 eV, ε₁ is negative for one polarisation and positive for another, and that is the widest of several such stretches. But to count as hyperbolic it has to be larger in size than ε₂ in both, and no such range is 0.05 eV wide. Within that stretch it comes nearest at 1.17 eV, where ε is −14 + 25i along b and 9.4 + 16i nearly perpendicular to the ab plane."]}, "run_times": {"this_property": ["r²SCAN single point with independent-particle optics (10 atoms, 336 k-points, 168-point k-mesh for the optics, 115 bands, k·p interpolation between the k-points): 35 s on 16 vCPUs (AMD EPYC)."]}}